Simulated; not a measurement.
{"formula": "Sr3Ge2As4", "space_group": "P2_1/c", "property": "electric field gradients and quadrupole couplings", "method": {"name": "r²SCAN+rVV10", "program": "dft", "known_error": "In our tests on 74 crystals, 83 quadrupole couplings of various elements lay typically 10% from the measured ones, and within 25% four times in five, though small ones can be far off."}, "notes": ["The gradients are for atoms at rest. Vzz is the tensor's principal value of largest size. A coupling is the size of eQVzz/h, for the isotope's tabulated quadrupole moment Q (Stone, IAEA, INDC(NDS)-0833, 2021). A site's number counts its element's sites in the structure's order."], "caution": "The crystal's structure or ground state is in some doubt; see the notes after the results.", "structure": {"cell": {"a": 7.623, "b": 18.507, "c": 7.465, "beta": 111.85}, "sites": [["Sr", "4e", 0.2187, 0.1847, 0.0119], ["Sr", "4e", 0.2555, 0.0627, 0.5114], ["Sr", "4e", 0.2604, 0.559, 0.5031], ["Ge", "4e", 0.212, 0.6287, 0.0281], ["Ge", "4e", 0.3135, 0.7401, 0.9149], ["As", "4e", 0.0084, 0.5608, 0.7538], ["As", "4e", 0.0411, 0.686, 0.2204], ["As", "4e", 0.4953, 0.5681, 0.2405], ["As", "4e", 0.4995, 0.6982, 0.7233]], "relaxed_in": "r²SCAN+rVV10", "starting_structure": "a measured one from the Crystallography Open Database"}, "values": {"sites": {"Sr1": {"Vzz_1e21_V_per_m2": 6.43, "asymmetry": 0.14, "isotope": "87Sr", "quadrupole_coupling_size_MHz": 47.4, "highest_NQR_line_MHz": 7.89}, "Sr2": {"Vzz_1e21_V_per_m2": -4.63, "asymmetry": 0.07, "isotope": "87Sr", "quadrupole_coupling_size_MHz": 34.1, "highest_NQR_line_MHz": 5.68}, "Sr3": {"Vzz_1e21_V_per_m2": -4.55, "asymmetry": 0.2, "isotope": "87Sr", "quadrupole_coupling_size_MHz": 33.6, "highest_NQR_line_MHz": 5.58}, "Ge1": {"Vzz_1e21_V_per_m2": 5.11, "asymmetry": 0.3, "isotope": "73Ge", "quadrupole_coupling_size_MHz": 24.2, "highest_NQR_line_MHz": 4.0}, "Ge2": {"Vzz_1e21_V_per_m2": -5.19, "asymmetry": 0.15, "isotope": "73Ge", "quadrupole_coupling_size_MHz": 24.6, "highest_NQR_line_MHz": 4.09}, "As1": {"Vzz_1e21_V_per_m2": 23.6, "asymmetry": 0.03, "Vzz_axis": "towards a neighbouring Ge", "isotope": "75As", "quadrupole_coupling_size_MHz": 177, "highest_NQR_line_MHz": 88.7}, "As2": {"Vzz_1e21_V_per_m2": -22.2, "asymmetry": 0.35, "Vzz_axis": "at 88° to its shortest bond (to Ge)", "isotope": "75As", "quadrupole_coupling_size_MHz": 167, "highest_NQR_line_MHz": 85.3}, "As3": {"Vzz_1e21_V_per_m2": 22.8, "asymmetry": 0.15, "Vzz_axis": "towards a neighbouring Ge", "isotope": "75As", "quadrupole_coupling_size_MHz": 172, "highest_NQR_line_MHz": 86.2}, "As4": {"Vzz_1e21_V_per_m2": -23.7, "asymmetry": 0.43, "Vzz_axis": "at 85° to its shortest bond (to Ge)", "isotope": "75As", "quadrupole_coupling_size_MHz": 179, "highest_NQR_line_MHz": 92.0}}}, "ground_state": {"method": "r²SCAN+rVV10", "program": "dft", "energy_above_hull_meV_per_atom": 0, "magnetic_order": "none"}, "notes_on_the_results": {"notes": ["By Löwdin's projections, As1's p orbital along the axis of Vzz holds 1.05 electrons, and the two across it 1.45 each on average; As3's p orbital along the axis of Vzz holds 1.05 electrons, and the two across it 1.45 each on average; As4's p orbital along the axis of Vzz holds 1.53 electrons, and the two across it 1.12 each on average. These counts move charge from anions to cations, so they compare only between sites with like neighbours, and to about 0.03 electron. In our tests such counts followed large changes of a gradient, but not always those of about 10%.", "The remaining notes are on the crystal's structure and ground state.", "At its size, the gap in r²SCAN+rVV10 is typically 20 to 40% too narrow, by our tests, and can be under half the real one."]}, "run_times": {"this_property": ["r²SCAN+rVV10 single point with electric field gradients (36 atoms, 48 k-points): 40 s on 16 vCPUs (AMD EPYC).", "r²SCAN+rVV10 single point (36 atoms, 48 k-points): 56 s on 16 vCPUs (AMD EPYC).", "Together these used 26 vCPU-minutes."]}}